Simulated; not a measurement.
{"formula": "Cu2HgSiS4", "space_group": "I-42m", "property": "orbital make-up of the electronic states", "method": {"name": "r²SCAN, with Löwdin's projections of the states", "program": "our DFT code", "known_error": "In our tests on 61 crystals, our DFT code and VASP agreed within 0.05 eV on a centre and 1 point on a share nine times in ten, but another choice of orbitals often changes a share by 10 to 60% of itself, and typically moves a centre by 0.1 eV, or by 0.3 for an early metal's d and 0.7 for a metal's p."}, "notes": ["Our DFT code projects the states on free atoms' orbitals, made orthogonal by Löwdin's method, and our own script averages over energy, so counts and shares are approximate.", "A shell's centre is the mean energy of the middle 80% of its filled states, over all its element's atoms, and its marks are the means around their 10% and 90% points. Its count includes its share of the bonds, so a formally empty shell has one too.", "Energies are from the valence-band top, and states are counted down to −12 eV, or −17 for Hg 5d, Si 3p and S 3p. A shell may have gaps between its marks, so its centre is a mean and needn't be a level. Weight in a distant band can pull a mark far out, and the centre too.", "The shares of the highest filled and the lowest empty state are means over any states that are degenerate with them. Those within 0.3 eV can differ, since a flatter band nearby can outweigh that state.", "These states are calculated without spin–orbit coupling, which would split Hg 5d.", "The remaining notes are on the crystal's structure and ground state.", "r²SCAN puts Cu's and Ag's filled d levels too high, so such a compound's gap is typically 0.6 to 1.1 eV too narrow, and can close."], "caution": "Some of these results are doubtful; see the notes after them.", "values": {"filled_shells": {"Cu 3d": {"electrons_per_atom": 9.8, "centre_eV": -1.65, "lower_mark_eV": -3.7, "upper_mark_eV": -0.6}, "Hg 5d": {"electrons_per_atom": 10.0, "centre_eV": -7.27, "lower_mark_eV": -7.8, "upper_mark_eV": -5.4}, "Si 3p": {"electrons_per_atom": 2.2, "centre_eV": null, "lower_mark_eV": null, "upper_mark_eV": -2.7}, "S 3p": {"electrons_per_atom": 4.8, "centre_eV": -4.15, "lower_mark_eV": -7.1, "upper_mark_eV": -1.0}}, "shares_within_0.3_eV_of_the_valence_band_top_percent": {"Cu 3d": 53, "S 3p": 41, "Hg 5d": 1, "Si 3p": 1, "the rest": 4}, "shares_within_0.3_eV_of_the_conduction_band_bottom_percent": {"S 3p": 26, "Cu 3d": 4, "the rest": 69}, "shares_of_the_highest_filled_state_percent": {"Cu 3d": 52, "S 3p": 44, "Hg 5d": 1, "Si 3p": 1, "the rest": 2}, "shares_of_the_lowest_empty_state_percent": {"S 3p": 19, "Cu 3d": 3, "the rest": 77}}, "structure": {"cell": {"a": 5.467, "c": 10.275}, "sites": [["Cu", "4d", 0, 0.5, 0.25], ["Hg", "2a", 0, 0, 0], ["Si", "2b", 0, 0, 0.5], ["S", "8i", 0.2167, 0.2167, 0.3692]], "relaxed_in": "r²SCAN", "starting_structure": "a calculated one from the Alexandria database"}, "ground_state": {"method": "r²SCAN", "program": "our DFT code", "energy_above_hull_meV_per_atom": 0, "magnetic_order": "none"}, "notes_on_the_results": {"notes": ["Part of Si 3p lies far down, among the s bands, which pull its lower mark down to −14.1 eV, and can pull its centre too, which comes out at −7.89 eV, so neither is given as a value.", "The rest of the states lies in shells that aren't named, such as most elements' outer s, or in no orbital, as between the atoms. At the conduction-band bottom it is so large that the named shells are a poor description. Most metals' empty p shells aren't projected on, so their neighbours' counts and shares take in part of that weight."]}, "run_times": {"this_property": ["Our DFT code, r²SCAN single point with density of states (8 atoms, 6×6×6 k-mesh, 12×12×12 k-mesh for the density of states): 15 s on 16 vCPUs (AMD EPYC)."]}}